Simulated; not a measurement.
{"formula": "YAuSe2", "space_group": "Pc", "property": "band gap", "method": {"name": "HSE06, without phonons or spin–orbit coupling, but for the values that name the coupling", "program": "dft", "known_error": "In our tests on 150 semiconductors to which it gave 1 to 4 eV, HSE06 missed the measured gap by 0.3 eV on average, and was up to about 1 eV too narrow in ionic ones."}, "notes": ["HSE06's band edges were sought on its k-mesh, at points where the ground state's bands lie at or near their edges, and where its own levels pointed to a narrower gap. So a place that symmetry doesn't fix is usually taken from those bands, and is only rough.", "The change that spin–orbit coupling makes to the gap is from HSE06 made self-consistent with it.", "In our tests on 16 gaps under 4 eV, HSE06 with the coupling was 0.2 eV narrower than measured on average, and it can be 1 eV narrower in an ionic crystal.", "Coordinates of k are in the reciprocal axes of the conventional cell."], "caution": "The crystal's structure or ground state is in some doubt; see the notes after the results.", "structure": {"cell": {"a": 6.512, "b": 3.968, "c": 7.644, "beta": 106.91}, "sites": [["Y", "2a", 0, 0.0013, 0], ["Au", "2a", 0.3832, 0.4996, 0.5955], ["Se", "2a", 0.3682, 0.0952, 0.3416], ["Se", "2a", 0.8405, 0.4923, 0.7105]], "relaxed_in": "r²SCAN", "starting_structure": "a calculated one from the Alexandria database"}, "values": {"band_gap_eV": 1.09, "gap_type": "indirect", "valence_top_at": "near k = (0.29, 0, 0.33)", "conduction_bottom_at": "near k = (0.15, 0.5, 0.37)", "least_direct_gap_eV": 1.48, "least_direct_gap_at": "near k = (0.41, 0.5, 0.34)", "band_gap_with_spin_orbit_eV": 1.03, "least_direct_gap_with_spin_orbit_eV": 1.39}, "ground_state": {"method": "r²SCAN", "program": "dft", "energy_above_hull_meV_per_atom": 104, "band_gap_eV": 0.77, "band_gap_with_spin_orbit_eV": 0.71, "magnetic_order": "none"}, "notes_on_the_results": {"notes": ["The remaining notes are on the crystal's structure and ground state.", "Another structure of this formula, one built by analogy with a form of YAgSe₂, in space group Pnma, lies 47 meV per atom below the crystal."]}, "run_times": {"this_property": ["HSE06 single point with band energies, 2 runs (8 atoms): 22 s (30 k-points, bands at 4 k-points) and 73 s (80 k-points, bands at 9 k-points) on 16 vCPUs (Intel Xeon).", "HSE06+SOC single point with band energies (8 atoms, 30 k-points, bands at 4 k-points): 5.5 min on 16 vCPUs (Intel Xeon).", "Together these used 1.9 vCPU-hours."]}}